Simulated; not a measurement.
{"material": "amorphous SiO₂/largely crystalline HfO₂ with an oxide layer of 50% Sn and 50% Ti, at 10.9×10¹⁴ cations/cm²", "family": "thinner and thicker dipole layers between amorphous silica and largely crystalline hafnia", "design": {"dopant": "Ti", "codopant": "Sn", "share": 50, "cations": 12}, "added_cations_1e14_per_cm2": {"Sn": 5.44, "Ti": 5.44}, "method": "Learned potentials made this structure. NEP89 quenched the two films, and PET-MAD relaxed them, and then, with every mass set to 25 u, melted the middle of the stack at 5000 K, held it at 3200 K for 4.5 ps, cooled it to 1400 K in 9 ps and then to 100 K, and relaxed it. r²SCAN at 500 eV (PAW, Γ point, dipole correction) then relaxed it for up to 12 steps, towards 0.12 eV/Å. Atoms tagged 0 stayed where the potentials put them, and those tagged 2 moved as one body. The undoped stacks' and crystalline oxides' values were calculated beforehand in the DFT code, with the same PAW files. A threshold shift is the vacuum step of a blank, which is the same stack with a layer of HfO₂, less this stack's. The blank's layer has as many cations as this one. What HSE06 adds to the blank is taken from a blank with eight. No cell was tested for whether bonds still join the silica to the hafnia.", "check_against_measurements": "At this dose the method failed its check. With La, Al and Y, mean shifts from the blank were 0.37 V off, where predicting no shift gives 0.29, though the three came out in the measured order. From the stack with no layer, which wasn't the check's zero, they were 0.20 V off. The measured values were interpolated or scaled from other doses, and the other elements and quantities are unchecked at this one. No measured shift was compared for Sn. Measured with Ti alone, in other stacks: about +0.25 V for 1 nm of its oxide (Maeng et al., Applied Physics Letters 96, 082905, 2010).", "limits": "There is no silicon channel, gate metal or fixed charge, and the layer was put at the interface by hand. The potentials have no explicit long-range electrostatics. PET-MAD's energies favour large dipoles more than r²SCAN's do, so it probably exaggerates differences between layers. The slab's free faces can set its gap. The melt's height is fixed by an assumed volume for each oxide, which the added thickness mostly repeats.", "note": "This is one small glass. Its step scatters from glass to glass by 0.6 to 1.2 V, depending on the layer, so only the mean of many is a prediction. A state's shares are as the DFT code divides it among the atoms, and another division would give other shares.", "zero_of_the_shifts": "The blank only adds HfO₂ to HfO₂, which should shift nothing, yet its vacuum step lies 0.41 ± 0.05 V from that of the stack with no layer, for an unknown cause. So the zero of these shifts is unsure by about that much, and those from the blank were mostly more negative than the measured ones. This layer's mean shift is negative from the blank and positive from the stack with no layer, so the calculation doesn't show which way it moves a threshold.", "threshold_shift_of_all_cells_V": {"mean": -0.137, "standard_error": 0.065, "cells": 120, "mean_from_the_stack_with_no_layer": 0.294}, "r2SCAN": {"vacuum_step_hafnia_less_silica_eV": -2.339, "slab_gap_eV": 2.595, "highest_filled_state_shares": {"O": 0.96, "Si": 0.03, "Hf": 0.0, "Ti": 0.01, "Sn": 0.0}, "lowest_empty_state_shares": {"O": 0.25, "Si": 0.01, "Hf": 0.01, "Ti": 0.64, "Sn": 0.09}, "threshold_shift_V": 0.268, "largest_force_left_eV_per_angstrom": 0.158, "dopants": {"Sn": {"effective_coordination_number": 5.14, "oxygen_bond_angstrom": 2.038, "share_of_its_oxygens_on_Si": 0.33, "share_of_its_oxygens_on_Hf": 0.52}, "Ti": {"effective_coordination_number": 4.17, "oxygen_bond_angstrom": 1.866, "share_of_its_oxygens_on_Si": 0.24, "share_of_its_oxygens_on_Hf": 0.6}}, "Si_O_Si_bridges": 41, "oxygens_on_one_Si": 14, "O_O_bonds": 0}, "structure_from_the_learned_potentials": {"cell_angstrom": [10.5, 10.5, 31.0], "elements": "O O O Si O O Si Si O O O O O O Si O O Si Si O O O Si O O Si Si Si Si O O O Si Si O O O O O O O O O Si O Si O O O O O O Si Si Si O Si O Si O Si O O Si O Si Si O O O O O O O Hf Hf O O O Hf O O O Hf O Hf Hf O O O O Hf O Hf O O Hf O Hf O Hf O O Hf O Hf O O O O O O Hf O O O O Hf Hf Hf O O O O O Hf O Hf O O O Hf Hf Hf O O Hf O Hf O O O O O O Ti Sn O O O O O O O O O Ti O O Ti O O O O O Sn Sn Sn O O Sn Ti O O O O O Sn Ti Ti", "tags": "010101000100110001111001111100000010100001110011001100111000000011110011212111122111122221111111211112222122122221112211222111121211211221221121111111111111111111111111111111111111", "positions_angstrom": [[1.491, 1.993, 9.063], [2.019, 4.202, 10.441], [9.067, 2.102, 5.557], [6.339, 9.057, 13.737], [9.126, 8.83, 7.715], [3.451, 7.786, 10.938], [10.117, 4.784, 8.439], [3.852, 3.66, 6.726], [1.049, 8.034, 7.781], [1.27, 2.404, 15.2], [8.272, 7.332, 5.714], [5.706, 0.946, 8.284], [7.406, 2.174, 10.004], [0.452, 10.098, 9.213], [5.2, 6.271, 7.341], [8.322, 10.027, 5.519], [3.523, 3.583, 8.286], [1.278, 0.67, 10.05], [5.844, 4.792, 12.765], [5.132, 3.51, 13.408], [7.237, 2.046, 12.757], [2.605, 4.09, 5.814], [10.39, 8.672, 8.717], [3.822, 2.351, 10.513], [9.238, 3.201, 11.914], [7.618, 2.929, 11.404], [0.264, 0.035, 12.779], [9.868, 7.65, 11.626], [1.323, 4.971, 6.188], [8.034, 4.657, 5.911], [4.728, 7.453, 6.335], [4.507, 6.543, 8.788], [7.152, 0.854, 9.035], [3.943, 8.838, 6.631], [5.686, 8.42, 10.007], [4.949, 4.838, 6.636], [9.829, 4.835, 9.986], [9.481, 3.463, 7.735], [6.614, 1.457, 5.838], [8.233, 0.871, 7.816], [0.058, 4.29, 5.449], [7.557, 10.093, 9.929], [4.789, 5.866, 12.168], [4.214, 7.969, 9.487], [1.112, 4.947, 7.816], [1.286, 8.006, 6.169], [0.48, 0.993, 11.456], [5.324, 0.243, 11.06], [4.82, 10.1, 6.204], [6.773, 6.34, 7.602], [0.492, 6.493, 12.041], [9.948, 7.812, 10.017], [9.26, 3.594, 6.118], [5.319, 1.043, 6.694], [2.705, 3.06, 9.557], [10.208, 9.097, 12.273], [3.904, 0.963, 11.338], [9.29, 6.03, 7.799], [9.034, 8.709, 6.09], [0.013, 8.662, 5.441], [8.076, 6.075, 6.718], [2.578, 8.879, 5.78], [1.52, 6.485, 5.691], [8.101, 0.973, 6.193], [2.764, 7.064, 13.431], [4.019, 7.262, 12.412], [6.398, 9.545, 10.903], [8.558, 6.955, 12.262], [3.565, 8.89, 8.21], [4.25, 2.17, 6.298], [10.07, 3.745, 17.265], [9.804, 0.841, 13.847], [6.847, 5.364, 24.853], [5.805, 5.222, 20.181], [4.135, 5.601, 24.953], [5.979, 7.037, 19.396], [4.698, 3.318, 21.392], [9.496, 8.637, 17.315], [2.571, 1.899, 18.993], [4.252, 1.698, 24.992], [8.159, 0.25, 24.995], [1.408, 5.677, 15.7], [4.474, 7.181, 20.858], [6.757, 10.374, 19.496], [1.428, 4.472, 13.248], [6.917, 7.292, 24.166], [1.353, 3.557, 23.384], [5.214, 7.314, 25.386], [10.433, 3.482, 24.972], [7.799, 2.287, 15.531], [4.69, 3.832, 18.417], [8.973, 2.488, 21.174], [8.823, 9.514, 20.141], [4.584, 9.136, 21.343], [8.272, 1.289, 22.672], [4.698, 2.089, 15.66], [9.51, 9.072, 24.788], [5.842, 0.198, 21.449], [3.979, 5.192, 21.219], [1.788, 3.634, 21.344], [4.013, 2.128, 17.526], [7.976, 8.05, 25.559], [8.262, 6.174, 23.022], [9.126, 5.101, 24.546], [5.642, 1.948, 23.559], [6.044, 3.166, 19.907], [2.666, 2.108, 23.911], [4.846, 5.388, 23.138], [8.034, 6.578, 19.695], [2.281, 5.014, 24.39], [2.93, 10.49, 25.152], [8.434, 9.005, 23.078], [6.337, 3.87, 23.404], [3.243, 9.298, 22.851], [2.538, 7.152, 17.591], [2.285, 6.15, 22.006], [10.209, 6.761, 25.032], [4.125, 8.928, 24.622], [0.853, 5.564, 20.596], [10.056, 10.21, 18.697], [4.583, 3.649, 25.467], [5.443, 0.009, 25.112], [7.97, 3.288, 24.451], [10.349, 1.467, 19.904], [10.488, 7.221, 21.352], [8.636, 7.839, 21.274], [2.704, 5.349, 19.569], [9.337, 1.793, 24.329], [10.394, 0.905, 16.994], [0.158, 0.344, 24.94], [7.558, 1.668, 20.153], [1.356, 0.406, 15.6], [6.779, 0.108, 23.487], [0.548, 7.257, 16.774], [7.384, 3.699, 21.702], [2.828, 7.342, 24.848], [1.639, 0.212, 23.419], [5.483, 1.395, 18.743], [1.245, 6.819, 23.641], [5.75, 8.762, 23.219], [0.173, 1.926, 22.716], [0.029, 5.07, 22.949], [0.787, 8.788, 23.755], [9.806, 4.253, 20.251], [1.538, 10.272, 13.738], [1.279, 6.172, 13.824], [8.959, 5.157, 18.525], [1.389, 8.987, 16.332], [7.323, 8.175, 14.829], [7.677, 3.618, 18.401], [9.487, 4.455, 14.403], [2.699, 0.094, 10.641], [10.212, 7.155, 14.744], [7.11, 9.198, 12.301], [3.894, 1.178, 12.938], [2.659, 3.859, 17.013], [5.287, 1.758, 14.019], [6.728, 5.448, 13.964], [8.103, 0.453, 18.017], [1.061, 3.877, 16.107], [4.982, 6.393, 17.771], [3.041, 0.31, 16.843], [1.298, 9.426, 19.1], [2.19, 0.607, 21.502], [4.439, 9.311, 19.27], [8.687, 2.187, 17.244], [0.419, 4.43, 11.53], [8.852, 2.589, 13.909], [4.992, 8.261, 13.258], [6.029, 10.488, 14.359], [8.483, 6.255, 14.137], [1.639, 1.913, 20.438], [8.378, 6.317, 16.795], [6.763, 8.59, 18.014], [6.607, 8.502, 20.701], [0.207, 6.188, 18.58], [6.797, 4.314, 11.5], [2.874, 9.122, 17.976], [3.525, 5.372, 17.922], [7.87, 8.071, 16.72]]}, "structure_after_r2SCAN": {"cell_angstrom": [10.5, 10.5, 31.0], "elements": "O O O Si O O Si Si O O O O O O Si O O Si Si O O O Si O O Si Si Si Si O O O Si Si O O O O O O O O O Si O Si O O O O O O Si Si Si O Si O Si O Si O O Si O Si Si O O O O O O O Hf Hf O O O Hf O O O Hf O Hf Hf O O O O Hf O Hf O O Hf O Hf O Hf O O Hf O Hf O O O O O O Hf O O O O Hf Hf Hf O O O O O Hf O Hf O O O Hf Hf Hf O O Hf O Hf O O O O O O Ti Sn O O O O O O O O O Ti O O Ti O O O O O Sn Sn Sn O O Sn Ti O O O O O Sn Ti Ti", "tags": "010101000100110001111001111100000010100001110011001100111000000011110011212111122111122221111111211112222122122221112211222111121211211221221121111111111111111111111111111111111111", "positions_angstrom": [[1.491, 1.993, 9.063], [1.99, 4.149, 10.529], [9.067, 2.102, 5.557], [6.078, 9.119, 13.625], [9.126, 8.83, 7.715], [3.272, 7.805, 10.842], [10.117, 4.784, 8.439], [3.852, 3.66, 6.726], [1.049, 8.034, 7.781], [0.08, 2.419, 14.773], [8.272, 7.332, 5.714], [5.706, 0.946, 8.284], [7.396, 2.225, 9.914], [0.416, 10.099, 9.198], [5.2, 6.271, 7.341], [8.322, 10.027, 5.519], [3.523, 3.583, 8.286], [1.185, 0.701, 10.037], [5.618, 4.807, 12.623], [4.946, 3.519, 13.277], [7.077, 2.027, 12.579], [2.605, 4.09, 5.814], [10.39, 8.672, 8.717], [3.809, 2.349, 10.489], [9.108, 3.253, 11.919], [7.494, 2.978, 11.318], [-0.027, -0.036, 12.59], [9.728, 7.539, 11.515], [1.323, 4.971, 6.188], [8.034, 4.657, 5.911], [4.728, 7.453, 6.335], [4.507, 6.543, 8.788], [7.152, 0.854, 9.035], [3.943, 8.838, 6.631], [5.611, 8.382, 10.029], [4.949, 4.838, 6.636], [9.83, 4.804, 9.988], [9.481, 3.463, 7.735], [6.614, 1.457, 5.838], [8.233, 0.871, 7.816], [0.058, 4.29, 5.449], [7.505, 10.095, 9.943], [4.536, 5.869, 12.04], [4.152, 7.957, 9.461], [1.112, 4.947, 7.816], [1.286, 8.006, 6.169], [0.224, 1.008, 11.346], [5.208, 0.225, 10.988], [4.82, 10.1, 6.204], [6.773, 6.34, 7.602], [0.356, 6.422, 12.026], [9.934, 7.717, 9.934], [9.26, 3.594, 6.118], [5.319, 1.043, 6.694], [2.692, 3.064, 9.555], [10.078, 8.989, 12.119], [3.821, 0.971, 11.326], [9.29, 6.03, 7.799], [9.034, 8.709, 6.09], [0.013, 8.662, 5.441], [8.076, 6.075, 6.718], [2.578, 8.879, 5.78], [1.52, 6.485, 5.691], [8.101, 0.973, 6.193], [2.569, 7.093, 13.379], [3.806, 7.279, 12.313], [6.299, 9.555, 10.861], [8.387, 6.886, 12.118], [3.565, 8.89, 8.21], [4.25, 2.17, 6.298], [9.332, 3.76, 17.004], [9.343, 0.541, 13.641], [5.878, 5.36, 24.468], [4.924, 5.291, 19.825], [3.165, 5.597, 24.568], [5.019, 7.051, 18.945], [3.805, 3.363, 21.017], [8.765, 8.659, 17.159], [1.792, 1.872, 18.684], [3.282, 1.694, 24.608], [7.189, 0.245, 24.61], [1.047, 5.782, 15.79], [3.454, 7.223, 20.348], [5.843, 10.403, 19.144], [1.148, 4.506, 13.43], [5.947, 7.287, 23.782], [0.383, 3.553, 22.999], [4.244, 7.31, 25.001], [9.463, 3.477, 24.587], [7.244, 2.36, 15.162], [3.765, 3.907, 18.086], [8.06, 2.52, 20.841], [7.897, 9.54, 19.839], [3.674, 9.115, 20.986], [7.3, 1.296, 22.3], [4.36, 2.12, 15.553], [8.54, 9.067, 24.403], [4.963, 0.175, 21.084], [3.045, 5.226, 20.785], [0.862, 3.646, 20.98], [3.245, 2.193, 17.18], [7.006, 8.045, 25.175], [7.292, 6.17, 22.637], [8.156, 5.096, 24.162], [4.673, 1.943, 23.175], [5.166, 3.224, 19.56], [1.696, 2.103, 23.526], [3.876, 5.384, 22.753], [7.128, 6.636, 19.162], [1.311, 5.009, 24.005], [1.96, 10.486, 24.767], [7.465, 9.0, 22.693], [5.367, 3.865, 23.02], [2.291, 9.297, 22.461], [1.694, 7.38, 17.578], [1.365, 6.165, 21.62], [9.239, 6.756, 24.648], [3.155, 8.924, 24.237], [-0.071, 5.566, 20.25], [9.186, 10.285, 18.465], [3.613, 3.644, 25.082], [4.473, 0.004, 24.728], [7.0, 3.284, 24.066], [9.44, 1.574, 19.534], [9.525, 7.218, 21.005], [7.669, 7.821, 20.886], [1.756, 5.266, 19.137], [8.367, 1.789, 23.945], [9.566, 0.931, 16.749], [-0.812, 0.339, 24.555], [6.687, 1.706, 19.78], [0.573, 0.439, 15.338], [5.809, 0.104, 23.102], [-0.147, 7.337, 16.642], [6.455, 3.723, 21.335], [1.859, 7.337, 24.463], [0.669, 0.207, 23.034], [4.631, 1.462, 18.462], [0.275, 6.814, 23.256], [4.78, 8.758, 22.834], [-0.807, 1.939, 22.339], [-0.931, 5.065, 22.556], [-0.183, 8.783, 23.371], [8.848, 4.292, 19.904], [1.245, 10.378, 13.58], [1.069, 6.272, 13.852], [8.126, 5.162, 18.146], [0.599, 9.102, 16.117], [7.001, 8.172, 14.66], [6.814, 3.655, 17.982], [9.128, 4.508, 14.375], [2.558, 0.137, 10.706], [9.912, 7.171, 14.57], [6.966, 9.22, 12.276], [3.801, 1.174, 12.912], [1.797, 3.637, 16.53], [5.158, 1.818, 14.004], [6.404, 5.544, 13.832], [7.224, 0.449, 17.67], [0.173, 3.971, 15.684], [4.015, 6.346, 17.321], [2.275, 0.434, 16.5], [0.476, 9.633, 18.874], [1.246, 0.652, 21.157], [3.665, 9.449, 18.918], [7.888, 2.194, 16.983], [0.356, 4.378, 11.563], [8.671, 2.467, 13.798], [4.748, 8.326, 13.116], [5.811, 10.504, 14.335], [8.161, 6.285, 14.022], [0.766, 1.947, 20.05], [7.847, 6.33, 16.383], [5.878, 8.584, 17.633], [5.668, 8.428, 20.34], [-0.644, 6.211, 18.321], [6.644, 4.349, 11.408], [2.042, 9.336, 17.741], [2.531, 5.367, 17.441], [7.183, 8.077, 16.539]]}, "run_times": ["melt and quench of 2 cells with the learned potential PET-MAD, 64 runs (180 atoms): 2,502 to 6,397 s each on 4 vCPUs (AMD EPYC, Intel Xeon).", "r²SCAN relaxation, 127 runs (180 atoms): 124 to 801 s each on 16 vCPUs (AMD EPYC, Intel Xeon).", "HSE06 single point, 4 runs (180 atoms): 538 to 1,555 s each on 16 vCPUs (AMD EPYC, Intel Xeon)."]}